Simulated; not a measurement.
{"formula": "NaCrSi2O6", "space_group": "C2/c", "property": "the elastic constants, and the bulk, shear and Young's moduli, in HSE06", "method": {"name": "small strains in HSE06, starting from the crystal as relaxed in HSE06", "program": "dft", "run_in": "HSE06", "as_run": ["The DFT code strained the relaxed crystal in HSE06. Its stresses aren't corrected for its coarse k-mesh, since we make no such correction for a magnetic insulator."], "in_general": "The crystal is relaxed in HSE06, with D3 dispersion if its ground state is in HSE06+D3 or has layers, chains or molecules, and strained slightly along each independent direction, in its magnetic order. Each cell's atoms are relaxed on a coarse k-mesh, and r²SCAN's change of stress on a fine one corrects for that, except in magnetic, correlated or nearly gapless insulators. The moduli are Hill's means at 0 K. The DFT code relaxes the crystal and each strained cell's atoms, and gives the stresses. Our own scripts combine them and fit the constants."}, "notes": ["The DFT code strained the relaxed crystal in HSE06. Its stresses aren't corrected for its coarse k-mesh, since we make no such correction for a magnetic insulator."], "structure": {"cell": {"a": 9.604, "b": 8.72, "c": 5.288, "beta": 107.86}, "sites": [["Na", "4e", 0, 0.2018, 0.25], ["Cr", "4e", 0, 0.5927, 0.25], ["Si", "8f", 0.2077, 0.0914, 0.7658], ["O", "8f", 0.1136, 0.4211, 0.1362], ["O", "8f", 0.1389, 0.2582, 0.6983], ["O", "8f", 0.1477, 0.0075, 0.9887]], "relaxed_in": "HSE06", "starting_structure": "a measured one from the Crystallography Open Database"}, "values": {"bulk_modulus_in_HSE06_in_GPa": 133, "shear_modulus_in_HSE06_in_GPa": 80, "Young's_modulus_in_HSE06_in_GPa": 201}, "notes_on_the_results": {"notes": ["Elastic constants in GPa (atoms relaxed under strains of about 1%, x along a and y in the plane of a and b): C₁₁ = 225, C₁₂ = 92.9, C₁₃ = 59.4, C₂₂ = 229, C₂₃ = 73.5, C₃₃ = 303, C₄₄ = 76.0, C₅₅ = 59.7, C₆₆ = 102, C₁₅ = 15.9, C₂₅ = 6.4, C₃₅ = 9.4, C₄₆ = −0.6.", "A polycrystal, by Hill's mean: bulk modulus 133 GPa, shear modulus 80.3 GPa, Young's modulus 201 GPa, Poisson's ratio 0.25."]}, "run_times": {"this_calculation": ["HSE06 relaxation in a fixed cell for the elastic constants, 9 runs (20 atoms, 30 k-points, spin-polarised): from 35 s (3 steps) to 95 s (6 steps) on 16 vCPUs, summing to 9.5 min."]}}